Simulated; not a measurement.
{"series": "Capture at the levels of Ag_Ga in crystalline InGaZnO₄, with Ga and Zn ordered in rows", "what_changes": "the charge", "about": "These values are gathered from the members' own records, and the series may have further members that aren't given here. A pair of members is compared in the methods that have both. The methods disagree on it if two put it in opposite orders, each by more than any stated margin, and it's otherwise too close to tell if one is within that margin. Signs are counted likewise. A percentage is null where the mean size is within the margin. Agreement between methods doesn't show that they're right.", "quantities": [{"quantity": "the level above the valence band, in eV", "methods_and_checks": ["DFT, in supercells of 120 to 224 sites, with the screened hybrid HSE06, r²SCAN with 1/ε∞ of exact exchange (DD-r²SCAN), the middle-range hybrid HISS and plain r²SCAN. Each has its own band edges and its own curves, along the line between the two charges' minima. A small v is a vacancy. HSE06's levels passed their lab check, missing 55 measured ones, mostly in Si, Ge and GaN, by 0.13 eV on average (10% of the gap), while HISS's and r²SCAN's failed it. HSE06's differences within a host missed by 0.14 eV, nearly their own mean size, its only three in oxides were about 0.4 eV too shallow, and no gate oxide or silicon nitride was checked."], "members": [{"member": "(+1/0)", "note": "It's outside the gap in r²SCAN.", "HSE06": 0.29, "DD-r²SCAN": 0.88, "HISS": 0.79, "r²SCAN": -0.12}, {"member": "(0/-1)", "HSE06": 1.54, "DD-r²SCAN": 1.89, "HISS": 1.79, "r²SCAN": 0.91}, {"member": "(-1/-2)", "note": "It's outside the gap in r²SCAN.", "HSE06": 2.69, "DD-r²SCAN": 3.21, "HISS": 3.14, "r²SCAN": 1.96}], "agreement": {"margin": 0.03, "all methods": {"on_each_pair's_order": {"agree": 3, "disagree": 0}}, "DD-r²SCAN against HSE06": {"on_each_member's_sign": {"agree": 3, "disagree": 0}, "on_each_pair's_order": {"agree": 3, "disagree": 0}, "mean_difference": 0.487, "mean_absolute_difference_as_percent_of_the_mean_size": 32.3, "mean_absolute_difference_in_changes_between_members_as_percent_of_their_mean_size": 10.0}, "HISS against HSE06": {"on_each_member's_sign": {"agree": 3, "disagree": 0}, "on_each_pair's_order": {"agree": 3, "disagree": 0}, "mean_difference": 0.4, "mean_absolute_difference_as_percent_of_the_mean_size": 26.5, "mean_absolute_difference_in_changes_between_members_as_percent_of_their_mean_size": 10.4}, "r²SCAN against HSE06": {"on_each_pair's_order": {"agree": 3, "disagree": 0}, "mean_difference": -0.59, "mean_absolute_difference_as_percent_of_the_mean_size": 39.2, "mean_absolute_difference_in_changes_between_members_as_percent_of_their_mean_size": 13.3}}}, {"quantity": "the mean of the two charges' relaxation energies, in eV", "methods_and_checks": ["DFT, in supercells of 120 to 224 sites, with the screened hybrid HSE06, r²SCAN with 1/ε∞ of exact exchange (DD-r²SCAN), the middle-range hybrid HISS and plain r²SCAN. Each has its own band edges and its own curves, along the line between the two charges' minima. A small v is a vacancy. These missed their lab check: 20 in HSE06, mostly in GaN, were too large by 0.17 eV on average (53% of their mean), as an offset and not a factor, though changes within a host were good to 28%."], "members": [{"member": "(+1/0)", "note": "HSE06's and r²SCAN's rest on an extended curve.", "HSE06": 0.8, "DD-r²SCAN": 1.01, "HISS": 1.23, "r²SCAN": 0.29}, {"member": "(0/-1)", "HSE06": 0.93, "DD-r²SCAN": 0.98, "HISS": 1.07, "r²SCAN": 0.74}, {"member": "(-1/-2)", "HSE06": 1.19, "DD-r²SCAN": 1.24, "HISS": 1.34, "r²SCAN": 0.98}], "agreement": {"margin": 0.03, "all methods": {"on_each_member's_sign": {"agree": 3, "disagree": 0}}, "DD-r²SCAN against HSE06": {"on_each_member's_sign": {"agree": 3, "disagree": 0}, "on_each_pair's_order": {"disagree": 0}, "mean_difference": 0.103, "mean_absolute_difference_as_percent_of_the_mean_size": 10.6, "mean_absolute_difference_in_changes_between_members_as_percent_of_their_mean_size": 41.0}, "HISS against HSE06": {"on_each_member's_sign": {"agree": 3, "disagree": 0}, "mean_difference": 0.24, "mean_absolute_difference_as_percent_of_the_mean_size": 24.7, "mean_absolute_difference_in_changes_between_members_as_percent_of_their_mean_size": 74.4}, "r²SCAN against HSE06": {"on_each_member's_sign": {"agree": 3, "disagree": 0}, "on_each_pair's_order": {"agree": 3, "disagree": 0}, "mean_difference": -0.303, "mean_absolute_difference_as_percent_of_the_mean_size": 31.2, "mean_absolute_difference_in_changes_between_members_as_percent_of_their_mean_size": 82.1}}}, {"quantity": "the classical barrier to capturing an electron, in eV, where the level is in the gap and the curves give one under 2.5", "methods_and_checks": ["DFT, in supercells of 120 to 224 sites, with the screened hybrid HSE06, r²SCAN with 1/ε∞ of exact exchange (DD-r²SCAN), the middle-range hybrid HISS and plain r²SCAN. Each has its own band edges and its own curves, along the line between the two charges' minima. A small v is a vacancy. These missed their lab check: half of 16 in HSE06 were 0.12 to 2.3 eV where the measured activation energy is under 0.09, so a high one doesn't show that the real capture is slow."], "members": [{"member": "(+1/0)", "note": "HSE06's and DD-r²SCAN's rest on an extended curve."}, {"member": "(0/-1)", "HSE06": 0.06, "r²SCAN": 0.0}, {"member": "(-1/-2)", "DD-r²SCAN": 0.03, "HISS": 0.03}]}, {"quantity": "the classical barrier to capturing a hole, in eV, where the level is in the gap and the curves give one under 2.5", "methods_and_checks": ["DFT, in supercells of 120 to 224 sites, with the screened hybrid HSE06, r²SCAN with 1/ε∞ of exact exchange (DD-r²SCAN), the middle-range hybrid HISS and plain r²SCAN. Each has its own band edges and its own curves, along the line between the two charges' minima. A small v is a vacancy. These missed their lab check: half of 16 in HSE06 were 0.12 to 2.3 eV where the measured activation energy is under 0.09, so a high one doesn't show that the real capture is slow."], "members": [{"member": "(+1/0)", "HSE06": 0.08, "DD-r²SCAN": 0.0, "HISS": 0.02}, {"member": "(0/-1)", "r²SCAN": 0.02}, {"member": "(-1/-2)", "note": "HSE06's rests on an extended curve."}]}]}